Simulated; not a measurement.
{"formula": "KPrSiSe4", "space_group": "P2_1", "property": "band gap", "method": {"name": "HSE06, without phonons or spin–orbit coupling", "program": "our DFT code", "known_error": "In our tests on six semiconductors with 4f electrons in the core, HSE06's gap was narrower than the measured one, mostly an edge of absorption, by 0.35 eV on average and by up to 0.6."}, "notes": ["HSE06's band edges were sought on its k-mesh, at points where the ground state's bands lie at or near their edges, and where its own levels pointed to a narrower gap. So a place that symmetry doesn't fix is usually taken from those bands, and is only rough.", "Real 4f levels can lie within the gap, and absorb light below it.", "Coordinates of k are in the reciprocal axes of the conventional cell.", "The remaining notes are on the crystal's structure and ground state.", "Pr is calculated as trivalent, with its 4f electrons held in the core, so their moment and levels are left out. Its PAW file is pslibrary's, regenerated with an added f projector that was set by agreement with VASP."], "structure": {"cell": {"a": 6.778, "b": 6.969, "c": 8.874, "beta": 107.9}, "sites": [["K", "2a", 0.2337, 0, 0.4348], ["Pr", "2a", 0.2706, 0.009, 0.9478], ["Si", "2a", 0.2851, 0.4796, 0.1865], ["Se", "2a", 0.0895, 0.478, 0.3492], ["Se", "2a", 0.093, 0.4382, 0.9287], ["Se", "2a", 0.4751, 0.7402, 0.7631], ["Se", "2a", 0.4856, 0.7476, 0.2229]], "relaxed_in": "r²SCAN+rVV10", "starting_structure": "a calculated one from the Materials Project"}, "values": {"band_gap_eV": 2.93, "gap_type": "indirect", "valence_top_at": "Γ", "conduction_bottom_at": "near k = (0.43, 0, −0.16)", "least_direct_gap_eV": 3.03, "least_direct_gap_at": "zone-boundary point k = (0.5, 0, −0.5)"}, "ground_state": {"method": "r²SCAN+rVV10", "program": "our DFT code", "energy_above_hull_meV_per_atom": 0, "band_gap_eV": 2.44, "magnetic_order_without_4f_moments": "none"}, "run_times": {"this_property": ["Our DFT code, HSE06 single point with band energies (14 atoms, 24 k-points, bands at 8 k-points): 4.2 min on 16 vCPUs (AMD EPYC)."]}}